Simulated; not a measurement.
{"formula": "LiScSi2O6", "space_group": "P2_1/c", "property": "Bader charges", "method": {"name": "r²SCAN, with Bader's analysis of the density", "program": "our DFT code", "known_error": "In our tests on over 100 crystals, our DFT code's and VASP's mean charges of an element differed by 0.01 e in the median, and by about 0.3 e at most, in perchlorates, where our DFT code's match a calculation with all the electrons."}, "notes": ["Sites are numbered by element in the order of the structure's list, and are given only where an element's atoms differ by 0.05 e or more.", "A Bader charge is not an oxidation state: in a salt it's usually smaller, and in an alloy it also counts how the atoms share the space.", "Our own script averages the atoms' charges, and gives any maximum of the density on a bond between two like atoms of a non-metal or metalloid to those atoms.", "The remaining notes are on the crystal's structure and ground state.", "The gap in r²SCAN is typically 20 to 30% too narrow, by our tests."], "structure": {"cell": {"a": 9.377, "b": 8.979, "c": 5.347, "beta": 101.96}, "sites": [["Li", "4e", 0.2482, 0.0027, 0.0085], ["Sc", "4e", 0.2505, 0.1434, 0.5099], ["Si", "4e", 0.05, 0.6635, 0.7626], ["Si", "4e", 0.4501, 0.6638, 0.2189], ["O", "4e", 0.1071, 0.744, 0.5276], ["O", "4e", 0.1199, 0.5, 0.7844], ["O", "4e", 0.1283, 0.1673, 0.796], ["O", "4e", 0.3712, 0.1649, 0.2211], ["O", "4e", 0.3749, 0.505, 0.2382], ["O", "4e", 0.398, 0.7264, 0.9267]], "relaxed_in": "r²SCAN", "starting_structure": "a calculated one from the Materials Project"}, "values": {"mean_charges_e": {"Li": 0.91, "Sc": 2.15, "Si": 3.34, "O": -1.62}, "charges_of_unlike_sites_e": {"O1": -1.7, "O2": -1.58, "O3": -1.59, "O4": -1.59, "O5": -1.58, "O6": -1.7}, "mean_basin_volumes_Å3": {"Li": 3.5, "Sc": 8.3, "Si": 2.7, "O": 15.5}}, "ground_state": {"method": "r²SCAN", "program": "our DFT code", "energy_above_hull_meV_per_atom": 0, "magnetic_order": "none"}, "run_times": {"this_property": ["Our DFT code, r²SCAN single point with Bader charges (40 atoms, 96 k-points): 27 s on 16 vCPUs (AMD EPYC)."]}}